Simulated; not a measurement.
{"formula": "C9H11Br2NO2", "space_group": "P-1", "property": "orbital make-up of the electronic states", "method": {"name": "r²SCAN+rVV10, with Löwdin's projections of the states", "program": "our DFT code", "known_error": "In our tests on 61 crystals, our DFT code and VASP agreed within 0.05 eV on a centre and 1 point on a share nine times in ten, but another choice of orbitals often changes a share by 10 to 60% of itself, and typically moves a centre by 0.1 eV, or by 0.3 for an early metal's d and 0.7 for a metal's p."}, "notes": ["Our DFT code projects the states on free atoms' orbitals, made orthogonal by Löwdin's method, and our own script averages over energy, so counts and shares are approximate.", "A shell's centre is the mean energy of the middle 80% of its filled states, over all its element's atoms, and its marks are the means around their 10% and 90% points. Its count includes its share of the bonds, so a formally empty shell has one too.", "What a shell has below the lowest energy that is counted, as in the 2s bands of N, O and F, is left out, so its count can be short.", "Energies are from the valence-band top, and states are counted down to −12 eV. A shell may have gaps between its marks, so its centre is a mean and needn't be a level. Weight in a distant band can pull a mark far out, and the centre too.", "The shares of the highest filled and the lowest empty state are means over any states that are degenerate with them. Those within 0.3 eV can differ, since a flatter band nearby can outweigh that state.", "The rest of the states lies in shells that aren't named, such as most elements' outer s, or in no orbital, as between the atoms.", "These states are calculated without spin–orbit coupling, which would split Br 4p.", "The remaining notes are on the crystal's structure and ground state.", "In a crystal of molecules, the gap in r²SCAN+rVV10 was typically 35 to 45% narrower than by G₀W₀ in our tests."], "structure": {"cell": {"a": 6.419, "b": 8.151, "c": 10.263, "alpha": 100.39, "beta": 96.89, "gamma": 112.48}, "sites": [["C", "2i", -0.0025, 0.2586, 0.2666], ["C", "2i", 0.0373, 0.1708, 0.6833], ["C", "2i", 0.0642, 0.0986, 0.2151], ["C", "2i", 0.1405, 0.0209, 0.3338], ["C", "2i", 0.1794, 0.2245, 0.8266], ["C", "2i", 0.2331, 0.8344, 0.6974], ["C", "2i", 0.3509, 0.0067, 0.8144], ["C", "2i", 0.4376, 0.3276, 0.8427], ["C", "2i", 0.5118, 0.1796, 0.7791], ["H", "2i", 0.0437, 0.7382, 0.338], ["H", "2i", 0.1092, 0.2946, 0.8975], ["H", "2i", 0.1441, 0.1651, 0.6081], ["H", "2i", 0.1851, 0.0987, 0.0452], ["H", "2i", 0.2064, 0.8708, 0.6009], ["H", "2i", 0.3303, 0.7506, 0.6874], ["H", "2i", 0.3082, 0.7867, 0.1796], ["H", "2i", 0.4397, 0.9762, 0.8978], ["H", "2i", 0.4834, 0.4439, 0.7967], ["H", "2i", 0.4912, 0.1609, 0.6695], ["H", "2i", 0.5165, 0.3789, 0.9506], ["O", "2i", 0.2424, 0.1358, 0.1454], ["O", "2i", 0.316, 0.1011, 0.4185], ["N", "2i", 0.1566, 0.0485, 0.861], ["Br", "2i", 0.0538, 0.6336, 0.887], ["Br", "2i", 0.2303, 0.4552, 0.4102]], "relaxed_in": "r²SCAN+rVV10", "starting_structure": "a measured one from the Crystallography Open Database"}, "values": {"filled_shells": {"C 2p": {"electrons_per_atom": 2.6, "centre_eV": -5.14, "lower_mark_eV": -8.8, "upper_mark_eV": -2.3}, "H 1s": {"electrons_per_atom": 0.6, "centre_eV": -5.23, "lower_mark_eV": -9.3, "upper_mark_eV": -2.4}, "O 2p": {"electrons_per_atom": 4.6, "centre_eV": -4.08, "lower_mark_eV": -8.0, "upper_mark_eV": -0.9}, "N 2p": {"electrons_per_atom": 3.5, "centre_eV": -4.06, "lower_mark_eV": -9.2, "upper_mark_eV": -0.4}, "Br 4p": {"electrons_per_atom": 5.0, "centre_eV": -2.32, "lower_mark_eV": -5.6, "upper_mark_eV": -1.1}}, "shares_within_0.3_eV_of_the_valence_band_top_percent": {"O 2p": 35, "N 2p": 29, "C 2p": 24, "H 1s": 3, "Br 4p": 3, "the rest": 6}, "shares_within_0.3_eV_of_the_conduction_band_bottom_percent": {"C 2p": 42, "Br 4p": 18, "O 2p": 17, "H 1s": 6, "the rest": 16}, "shares_of_the_highest_filled_state_percent": {"O 2p": 38, "N 2p": 27, "C 2p": 25, "H 1s": 3, "Br 4p": 2, "the rest": 5}, "shares_of_the_lowest_empty_state_percent": {"C 2p": 40, "Br 4p": 20, "O 2p": 15, "H 1s": 7, "the rest": 17}}, "ground_state": {"method": "r²SCAN+rVV10", "program": "our DFT code", "energy_above_hull_meV_per_atom": 268, "magnetic_order": "none"}, "run_times": {"this_property": ["Our DFT code, r²SCAN+rVV10 single point with density of states (50 atoms, 60 k-points, 480-point k-mesh for the density of states): 1.8 min on 16 vCPUs (AMD EPYC)."]}}